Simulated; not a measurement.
{"formula": "Rh3In2Ga", "space_group": "Cmmm", "property": "plasma frequency and Fermi velocity", "method": {"name": "r²SCAN", "program": "The DFT code and BoltzTraP2 26.3.1", "known_error": "In our tests on 28 metals, its plasma frequencies missed the measured ones by 13% in the median and were mostly too high, most of all in the magnets Fe and FeSn, at 1.7 and 2.6 times the measured."}, "notes": ["BoltzTraP2 interpolated the bands from 1222 irreducible k-points. The sums over the Fermi surface are at 300 K, without spin–orbit coupling. The plasma frequency is Drude's, unscreened. All electrons are taken to have one mean free path λ, which isn't calculated. Correlations that make electrons heavier are left out."], "structure": {"cell": {"a": 4.325, "b": 12.994, "c": 6.623}, "sites": [["Rh", "4k", 0, 0, 0.2611], ["Rh", "8n", 0, 0.3286, 0.271], ["In", "2b", 0.5, 0, 0], ["In", "2c", 0.5, 0, 0.5], ["In", "4i", 0, 0.1668, 0], ["Ga", "4j", 0, 0.1663, 0.5]], "relaxed_in": "r²SCAN", "starting_structure": "a calculated one from the Alexandria database"}, "values": {"plasma_frequency_eV": 4.86, "rms_fermi_velocity_1e5_m_per_s": 6.69, "resistivity_times_mean_free_path_1e-16_ohm_m2": 15.3, "lowest_plasma_frequency_eV": 4.38, "highest_plasma_frequency_eV": 5.66, "resistivity_times_mean_free_path_along_best_axis_1e-16_ohm_m2": 10.4, "resistivity_times_mean_free_path_along_worst_axis_1e-16_ohm_m2": 20.4}, "ground_state": {"method": "r²SCAN", "program": "dft", "energy_above_hull_meV_per_atom": 27, "magnetic_order": "none"}, "notes_on_the_results": {"notes": ["The plasma frequency is 5.66 eV along c, 4.42 along b and 4.38 along a, with a root mean square of 4.86. On their own k-mesh, these sums have 0.31 states per eV and atom at the Fermi level.", "The resistivity times λ is 10.4 × 10⁻¹⁶ Ω m² along c, 19.5 along a and 20.4 along b, with a harmonic mean of 15.3."]}, "run_times": {"this_property": ["r²SCAN single point with band energies, 8 runs (12 atoms, 216 k-points): from 10 s (bands at 83 k-points) to 24 s (bands at 611 k-points) on 16 vCPUs (AMD EPYC), summing to 2.5 min.", "BoltzTraP2, band interpolation and Boltzmann transport, 4 runs (12 atoms, 7 bands): from 8 s (83 irreducible k-points) to 16 s (1,222 irreducible k-points) on 4 vCPUs (AMD EPYC), summing to 44 s.", "Together these used 43 vCPU-minutes."]}}